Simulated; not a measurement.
{"formula": "MgMn3I8", "space_group": "R-3m", "property": "Bader charges", "method": {"name": "r²SCAN+U+rVV10 (U = 1.7 eV on Mn), with Bader's analysis of the density", "program": "our DFT code", "known_error": "In our tests on over 100 crystals, our DFT code's and VASP's mean charges of an element differed by 0.01 e in the median, and by about 0.3 e at most, in perchlorates, where our DFT code's match a calculation with all the electrons."}, "notes": ["Sites are numbered by element in the order of the structure's list, and are given only where an element's atoms differ by 0.05 e or more.", "A Bader charge is not an oxidation state: in a salt it's usually smaller, and in an alloy it also counts how the atoms share the space.", "Our own script averages the atoms' charges, and gives any maximum of the density on a bond between two like atoms of a non-metal or metalloid to those atoms.", "The values leave out spin–orbit coupling.", "The remaining notes are on the crystal's structure and ground state.", "In our tests on five chlorides and bromides, the gap in r²SCAN with a U was up to 1.5 eV too narrow.", "With spin–orbit coupling a gap in r²SCAN+U+rVV10 is usually too narrow, so it needn't be nearer the real one than the gap without.", "r²SCAN+U+rVV10 can choose the wrong magnetic order, or give one to a crystal that really has none."], "caution": "The crystal's structure or ground state is in some doubt; see the notes after the results.", "structure": {"cell": {"a": 8.292, "c": 20.612}, "sites": [["Mg", "3a", 0, 0, 0], ["Mn", "9e", 0.5, 0, 0], ["I", "6c", 0, 0, 0.2525], ["I", "18h", 0.1666, 0.8334, 0.5857]], "relaxed_in": "r²SCAN+U+rVV10 (U = 1.7 eV on Mn)", "starting_structure": "a calculated one from the Alexandria database"}, "values": {"mean_charges_e": {"Mg": 1.68, "Mn": 1.22, "I": -0.67}, "charges_of_unlike_sites_e": {"I1": -0.61, "I2": -0.68}, "mean_basin_volumes_Å3": {"Mg": 6.5, "Mn": 13.5, "I": 45.1}}, "ground_state": {"method": "r²SCAN+U+rVV10", "program": "our DFT code", "energy_above_hull_meV_per_atom": 0, "magnetic_order": "antiferromagnetic"}, "notes_on_the_results": {"notes": ["The remaining notes are on the crystal's structure and ground state.", "The crystal's relaxation began in space group C2/m with 12 atoms in the primitive cell, and ended within 0.03 Å of the higher symmetry of space group R-3m.", "The ground state's band edges weren't searched for again with spin–orbit coupling, so its gap with that may be too wide."]}, "run_times": {"this_property": ["Our DFT code, r²SCAN+U+rVV10 single point with Bader charges (24 atoms, 60 k-points, spin-polarised): 93 s on 16 vCPUs (Intel Xeon)."]}}